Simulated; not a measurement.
{"formula": "Y4NiBi", "space_group": "P2_1/m", "property": "Bader charges", "method": {"name": "r²SCAN, with Bader's analysis of the density", "program": "our DFT code", "known_error": "In our tests on over 100 crystals, our DFT code's and VASP's mean charges of an element differed by 0.01 e in the median, and by about 0.3 e at most, in perchlorates, where our DFT code's match a calculation with all the electrons."}, "notes": ["Sites are numbered by element in the order of the structure's list, and are given only where an element's atoms differ by 0.05 e or more.", "A Bader charge is not an oxidation state: in a salt it's usually smaller, and in an alloy it also counts how the atoms share the space.", "Our own script averages the atoms' charges, and gives any maximum of the density on a bond between two like atoms of a non-metal or metalloid to those atoms.", "The values leave out spin–orbit coupling.", "The remaining notes are on the crystal's structure and ground state.", "r²SCAN can give a metal moments that are too large, or that the real one lacks, and can choose the wrong order."], "caution": "Some of these results are doubtful; see the notes after them.", "values": {"mean_charges_e": null}, "structure": {"cell": {"a": 6.156, "b": 6.657, "c": 8.627, "beta": 109.71}, "sites": [["Y", "2e", 0.0542, 0.25, 0.4165], ["Y", "2e", 0.0993, 0.25, 0.8706], ["Y", "4f", 0.4864, -0.0006, 0.2976], ["Ni", "2e", 0.7504, 0.25, 0.5655], ["Bi", "2e", 0.7114, 0.25, 0.048]], "relaxed_in": "r²SCAN", "starting_structure": "a calculated one from the Alexandria database"}, "ground_state": {"method": "r²SCAN", "program": "our DFT code", "energy_above_hull_meV_per_atom": 51, "magnetic_order": "ferromagnetic", "kind_of_order_is_decided_in_this_method": false}, "notes_on_the_results": {"notes": ["A run for this analysis departs from the ground state's: a moment differs by 0.71 μB. So one of the two isn't converged, or they are in different states. For that reason its figures, which follow, don't count as the crystal's values.", "Bader charges, in e, as each element's mean: Y +1.14, Ni −2.62 and Bi −1.95.", "Where an element's atoms differ, their charges by site are: Y1 +1.30, Y2 +1.43 and Y3 +0.92.", "The atoms' regions have mean volumes, in Å³, of: Y 21.9, Ni 33.0 and Bi 46.0."]}, "run_times": {"this_property": ["Our DFT code, r²SCAN single point with Bader charges, 2 runs (12 atoms, 270 k-points, spin-polarised): 3.2 to 3.4 min each on 16 vCPUs (AMD EPYC)."]}}